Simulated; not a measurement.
{"formula": "TiBi2", "space_group": "Fddd", "property": "surface energy and work function", "of": {"face": "(0 1 0)", "termination": "Bi, with Ti2Bi2 at 0.85 Å beneath it as cut"}, "method": {"name": "r²SCAN on a slab", "program": "dft", "known_error": "In our r²SCAN tests, work functions were 0.2 eV too low on average and up to 0.7 (37 faces of 16 crystals), and five elements' mean surface energies within 21% of measurement; compounds' are untested."}, "notes": ["The surface stress is rough: in our test on one face of a metal, it went from 0.8 to 1.9 N/m with the mesh and the thickness.", "The cut breaks 14.1 Ti–Bi (3.01 to 3.07 Å) and 3.5 Ti–Ti (2.94 Å) bonds per nm², for the two new faces together.", "The slab is bare and stoichiometric. A learned potential (PET-OMat) chose its cut and starting positions, from which r²SCAN relaxed it. A reconstruction may have been missed, and no other thickness was tried.", "The values leave out spin–orbit coupling."], "values": {"surface_energy_J_per_m2": 0.72, "work_function_eV": 4.16, "tensile_surface_stress_averaged_over_directions_N_per_m": 1.7, "outer_atoms_move_out_from_slab_middle_A": {"Bi": 0.02}}, "structure": {"origin_choice": 2, "cell": {"a": 5.798, "b": 10.241, "c": 19.64}, "sites": [["Ti", "16g", 0.125, 0.125, 0.2513], ["Bi", "16f", 0.125, 0.292, 0.125], ["Bi", "16g", 0.125, 0.125, 0.5467]], "relaxed_in": "r²SCAN", "starting_structure": "a calculated one from the Open Quantum Materials Database", "slab": {"atoms": 36, "thickness_A": 15.4, "surface_cell": {"a": 5.8, "b": 10.24, "gamma": 73.6}}}, "ground_state": {"method": "r²SCAN", "program": "dft", "energy_above_hull_meV_per_atom": 2, "magnetic_order": "none"}, "notes_on_the_results": {"notes": ["Another cut of this face gives 0.67 J/m²."]}, "run_times": {"this_property": ["The learned potential PET-OMat, first guess at the structure, which DFT may not use (12 atoms): 7 s on 4 vCPUs (Intel Xeon).", "The learned potential PET-OMat, screening and relaxations of candidate slabs, 3 runs (at most 112 atoms): from 28 s (1 face) to 4.3 min (14 faces) on 16 vCPUs, summing to 5.2 min.", "r²SCAN relaxation in a fixed cell (36 atoms, 28 k-points, cell with vacuum, 7 steps): 61 s on 16 vCPUs (AMD EPYC).", "r²SCAN single point (36 atoms, 60 k-points, cell with vacuum): 2.7 min on 16 vCPUs (Intel Xeon).", "r²SCAN single point, 2 runs (12 atoms): 55 s (700 k-points) and 3.0 min (840 k-points) on 4 vCPUs (Intel Xeon).", "r²SCAN relaxation in a fixed cell, 4 runs (cell with vacuum): from 54 s (24 atoms, 49 k-points, 5 steps) to 2.6 min (36 atoms, 28 k-points, 6 steps) on 16 vCPUs, summing to 7.0 min.", "r²SCAN single point, 6 runs: from 65 s (24 atoms, 100 k-points, cell with vacuum) to 2.7 min (48 atoms, 60 k-points, cell with vacuum) on 16 vCPUs (Intel Xeon), summing to 11 min.", "Together these used 7.5 vCPU-hours.", "These runs were for 5 cuts of its faces together."]}}